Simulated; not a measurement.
{"formula": "TiNiRhPt", "space_group": "Pmmm", "property": "magnetocrystalline anisotropy and orbital moments", "method": {"name": "r²SCAN with spin–orbit coupling, in the projected form, by second variation, summed by tetrahedra", "program": "dft", "known_error": "On 20 ferromagnetic metals in our tests, given their measured structures and orders, it had the measured easy direction for 16 and the anisotropy constant within a factor of two for 10, but another order can reverse its sign. r²SCAN has no unique form for spins that can tilt. On 60 random magnets with small cells, in the DFT code but with smearing, older PAW data and coarser k-meshes, the spin–orbit part in its multicollinear form, which we trust less, differed from the projected form's by a median of 21%, and had the other sign for 6. In the projected form, second variation came within 10% of self-consistent runs for 56 of the 58 of those that had both."}, "notes": ["With so heavy an element, second variation can be a third off a self-consistent result.", "The anisotropy is for 0 K, and includes the dipolar energy. We haven't tested the orbital moments against measurements.", "The remaining notes are on the crystal's structure and ground state.", "r²SCAN can give a metal moments that are too large, or that the real one lacks, and can choose the wrong order."], "structure": {"cell": {"a": 3.651, "b": 3.786, "c": 3.917}, "sites": [["Ti", "1a", 0, 0, 0], ["Ni", "1g", 0, 0.5, 0.5], ["Rh", "1f", 0.5, 0.5, 0], ["Pt", "1d", 0.5, 0, 0.5]], "relaxed_in": "r²SCAN", "starting_structure": "a calculated one from the Alexandria database"}, "values": {"anisotropy_constant_MJ_per_m3": 0.69, "anisotropy_energy_meV_per_magnetic_atom": 0.23, "easy_axis": "c", "hard_axis": "a", "direction_is_clear_of_the_k_point_error": true, "spin_magnetisation_T": 0.15, "orbital_moments_μB": {"spins along c": {"Ti": -0.004, "Ni": 0.006, "Rh": 0.019, "Pt": 0.038}, "spins along b": {"Ti": -0.008, "Ni": 0.032, "Rh": 0.019, "Pt": 0.025}}}, "ground_state": {"method": "r²SCAN", "program": "dft", "energy_above_hull_meV_per_atom": 0, "magnetic_order": "ferromagnetic"}, "notes_on_the_results": {"notes": ["Spin–orbit coupling is added to the collinear state by second variation. In r²SCAN the spin moments within atomic spheres are Ti −0.14, Ni 0.60, Rh 0.25, Pt 0.13 μB.", "The easiest direction is c. Spins along b cost 0.232 meV per magnetic atom more, and along a, the hardest, 0.309. The barrier between the first two is K = 0.69 MJ/m³, to within about 0.08 from the k-points and how they are summed.", "In meV per magnetic atom, the energy along b less that along c is made of +0.230 from spin–orbit coupling in second variation with smearing, +0.001 from removing the smearing and +0.001 from the dipolar fields between the atoms (without a sample's shape). Half the change in each element's spin–orbit energy is Ti −0.003, Ni −0.188, Rh +0.068, Pt +0.289. That splits what two elements cause together equally between them, and would add up to the first part if second order were exact.", "Orbital moments are means over a site's atoms, projected on orthogonalised (Löwdin) atomic orbitals, in second variation, and positive where parallel to the atom's spin.", "The anisotropy field 2|K|/M would be 11.4 T and the hardness 6.13, but no field, magnetic hardness or energy product is given as a value where μ₀M is under 0.2 T.", "The dipolar part is summed over the spin density of the run without spin–orbit coupling. It leaves out each atom's field on itself, taking an atom to be all the points that lie nearest to it.", "In its projected form, r²SCAN sees the spin density only along the direction that is being tested, so a tilt of the spins away from that direction has no exchange field.", "The finest k-mesh has 18,522 points. The directions' energies are summed on it by tetrahedra, which have no smearing but converge more slowly with the k-mesh. The density, the spin and orbital moments and the elements' shares have a Gaussian smearing of 0.1 eV. The PAW data and the cutoff, of 627 eV, are the defaults of the DFT code."]}, "run_times": {"this_property": ["r²SCAN single point (4 atoms, 686 k-points, spin-polarised): 24 s on 4 vCPUs (Intel Xeon).", "NumPy and SciPy, dipolar sum over the spin density: 2 s on 4 vCPUs (Intel Xeon).", "r²SCAN single point with force-theorem magnetic anisotropy, continued from the converged state, 2 runs (4 atoms, 686 k-points, spin-polarised): 3.5 min (5,488-point k-mesh for the non-self-consistent bands) and 6.7 min (18,522-point k-mesh for the non-self-consistent bands) on 4 vCPUs (Intel Xeon).", "Together these used 43 vCPU-minutes."]}}